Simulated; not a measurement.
{"formula": "BaPtZnSn2", "space_group": "P4/nmm", "property": "surface energy and work function", "of": {"face": "(0 0 1)", "terminations": ["Pt, with 2 Sn at 1.33 Å beneath it as cut", "Ba, with Sn at 1.23 Å beneath it as cut"]}, "method": {"name": "r²SCAN on a slab", "program": "dft", "known_error": "In our r²SCAN tests, work functions were 0.2 eV too low on average and up to 0.7 (37 faces of 16 crystals), and five elements' mean surface energies within 21% of measurement; compounds' are untested."}, "notes": ["The surface stress is rough: in our test on one face of a metal, it went from 0.8 to 1.9 N/m with the mesh and the thickness.", "The cut breaks 17.9 Ba–Pt (3.65 Å), 17.9 Ba–Sn (3.67 Å) and 4.5 Pt–Sn (2.70 Å) bonds per nm², for the two new faces together.", "The slab's two sides differ, so its energy and stress are their means, and any pair of numbers is in the order of the terminations.", "The slab is bare and stoichiometric. A learned potential (PET-OMat) chose its cut and starting positions, from which r²SCAN relaxed it, with its middle held. A reconstruction may have been missed, and no other thickness was tried.", "The values leave out spin–orbit coupling."], "structure": {"origin_choice": 2, "cell": {"a": 4.729, "c": 11.114}, "sites": [["Ba", "2c", 0.25, 0.25, 0.2479], ["Pt", "2c", 0.25, 0.25, 0.6196], ["Zn", "2a", 0.75, 0.25, 0], ["Sn", "2b", 0.75, 0.25, 0.5], ["Sn", "2c", 0.25, 0.25, 0.8629]], "relaxed_in": "r²SCAN", "starting_structure": "a guess, made by putting other elements into another crystal's structure, and relaxing or resizing it with learned potentials", "slab": {"atoms": 10, "thickness_A": 11.1, "surface_cell": {"a": 4.73, "b": 4.73, "gamma": 90.0}}}, "values": {"mean_surface_energy_J_per_m2": 1.0, "work_function_eV": [4.94, 2.09], "mean_tensile_surface_stress_averaged_over_directions_N_per_m": 0.1, "outer_atoms_move_out_from_slab_middle_A": [{"Pt": -0.14}, {"Ba": -0.22}]}, "ground_state": {"method": "r²SCAN", "program": "dft", "energy_above_hull_meV_per_atom": 0, "magnetic_order": "none"}, "notes_on_the_results": {"notes": ["Another cut of this face gives 0.94 J/m², as the mean of its two sides."]}, "run_times": {"this_property": ["The learned potential PET-OMat, first guess at the structure, which DFT may not use (10 atoms): 9 s on 4 vCPUs (AMD EPYC).", "The learned potential PET-OMat, screening and relaxations of candidate slabs, 3 runs (at most 112 atoms): from 29 s (1 face) to 4.9 min (13 faces) on 16 vCPUs, summing to 5.9 min.", "r²SCAN relaxation in a fixed cell, 4 runs (cell with vacuum): from 19 s (10 atoms, 64 k-points, 4 steps) to 2.6 min (40 atoms, 18 k-points, 8 steps) on 16 vCPUs, summing to 5.3 min.", "r²SCAN single point, 7 runs: from 10 s (10 atoms, 864 k-points) to 89 s (40 atoms, 45 k-points, cell with vacuum) on 16 vCPUs, summing to 5.2 min.", "r²SCAN single point (10 atoms, 144 k-points, cell with vacuum): 20 s on 4 vCPUs (AMD EPYC).", "Together these used 4.4 vCPU-hours.", "These runs were for 4 cuts of its faces together."]}}